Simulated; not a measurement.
{"series": "Ions by the loss of iPr from Sn(iPr)X3, in the gas", "what_changes": "the ligand X", "about": "These values are gathered from the members' own records, and the series may have further members that aren't given here. A pair of members is compared in the methods that have both. The methods disagree on it if two put it in opposite orders, each by more than any stated margin, and it's otherwise too close to tell if one is within that margin. Signs are counted likewise. A percentage is null where the mean size is within the margin. Agreement between methods doesn't show that they're right.", "quantities": [{"quantity": "the threshold at 0 K of dissociative attachment, with the electron on what is lost, in eV", "methods_and_checks": ["A threshold is the least energy that an electron has to bring for the parts at rest, with no barrier or resonance calculated, and a negative one means that the step gives out energy. Single points in PySCF, in a triple-zeta basis with diffuse functions (quadruple zeta for CCSD(T)), on ωB97X-D3(BJ) structures, with a shared spin–orbit shift and, unless the value is vertical, zero-point energy. A member may never have been made. Each ion has the lowest form that any start reached. Other isomers weren't searched for, and may lie lower. Thresholds of attachment aren't checked against measurements."], "members": [{"member": "e⁻ + SnH3(iPr) → SnH3 + iPr⁻ (X = H)", "ωB97M-V": 2.85, "PBE0-D3(BJ)": 2.85, "r²SCAN-D4": 2.69, "B2GP-PLYP-D3(BJ)": 2.93, "CCSD(T)": 2.87}, {"member": "e⁻ + SnMe3(iPr) → SnMe3 + iPr⁻ (X = Me)", "ωB97M-V": 2.94, "PBE0-D3(BJ)": 2.91, "r²SCAN-D4": 2.73, "B2GP-PLYP-D3(BJ)": 2.99, "CCSD(T)": 2.97}, {"member": "e⁻ + Sn(iPr)(NMe2)3 → Sn(NMe2)3 + iPr⁻ (X = NMe2, dimethylamido)", "ωB97M-V": 2.69, "PBE0-D3(BJ)": 2.56, "r²SCAN-D4": 2.24, "B2GP-PLYP-D3(BJ)": 2.67}], "agreement": {"margin": 0.05, "all methods": {"on_each_member's_sign": {"agree": 3, "disagree": 0}, "on_each_pair's_order": {"agree": 2, "disagree": 0, "too_close_to_tell": 1}}, "PBE0-D3(BJ) against ωB97M-V": {"on_each_member's_sign": {"agree": 3, "disagree": 0}, "on_each_pair's_order": {"agree": 3, "disagree": 0}, "mean_difference": -0.0533, "mean_absolute_difference_as_percent_of_the_mean_size": 1.9, "mean_absolute_difference_in_changes_between_members_as_percent_of_their_mean_size": 52.0}, "r²SCAN-D4 against ωB97M-V": {"on_each_member's_sign": {"agree": 3, "disagree": 0}, "on_each_pair's_order": {"agree": 2, "disagree": 0, "too_close_to_tell": 1}, "mean_difference": -0.273, "mean_absolute_difference_as_percent_of_the_mean_size": 9.7, "mean_absolute_difference_in_changes_between_members_as_percent_of_their_mean_size": 116.0}, "B2GP-PLYP-D3(BJ) against ωB97M-V": {"on_each_member's_sign": {"agree": 3, "disagree": 0}, "on_each_pair's_order": {"agree": 3, "disagree": 0}, "mean_difference": 0.0367, "mean_absolute_difference_as_percent_of_the_mean_size": 1.8, "mean_absolute_difference_in_changes_between_members_as_percent_of_their_mean_size": 40.0}, "CCSD(T) against ωB97M-V": {"on_each_member's_sign": {"agree": 2, "disagree": 0}, "on_each_pair's_order": {"agree": 1, "disagree": 0}, "mean_difference": 0.025, "mean_absolute_difference_as_percent_of_the_mean_size": 0.9, "mean_absolute_difference_in_changes_between_members_as_percent_of_their_mean_size": 11.1}}}, {"quantity": "the threshold at 0 K of dissociative ionisation, in eV", "methods_and_checks": ["A threshold is the least energy that an electron has to bring for the parts at rest, with no barrier or resonance calculated, and a negative one means that the step gives out energy. Single points in PySCF, in a triple-zeta basis with diffuse functions (quadruple zeta for CCSD(T)), on ωB97X-D3(BJ) structures, with a shared spin–orbit shift and, unless the value is vertical, zero-point energy. A member may never have been made. Each ion has the lowest form that any start reached. Other isomers weren't searched for, and may lie lower. The check that follows covers only the members that are marked as within it. On 16 measured thresholds of dissociative ionisation (of halomethanes, three hydrides and three carbonyls), ωB97M-V is off by a mean of 0.25 eV (2.1%), which passes the limit of 3% that was set beforehand, as do its trends."], "members": [{"member": "e⁻ + SnH3(iPr) → SnH3⁺ + iPr + 2 e⁻ (X = H)", "ωB97M-V": 10.12, "PBE0-D3(BJ)": 10.07, "r²SCAN-D4": 10.01, "B2GP-PLYP-D3(BJ)": 10.14, "CCSD(T)": 10.26}, {"member": "e⁻ + SnMe3(iPr) → SnMe3⁺ + iPr + 2 e⁻ (X = Me)", "ωB97M-V": 8.95, "PBE0-D3(BJ)": 8.8, "r²SCAN-D4": 8.71, "B2GP-PLYP-D3(BJ)": 8.93, "CCSD(T)": 9.1}, {"member": "e⁻ + Sn(iPr)(NMe2)3 → Sn(NMe2)3⁺ + iPr + 2 e⁻ (X = NMe2, dimethylamido)", "ωB97M-V": 8.68, "PBE0-D3(BJ)": 8.49, "r²SCAN-D4": 8.33, "B2GP-PLYP-D3(BJ)": 8.55}], "agreement": {"margin": 0.05, "all methods": {"on_each_member's_sign": {"agree": 3, "disagree": 0}, "on_each_pair's_order": {"agree": 3, "disagree": 0}}, "PBE0-D3(BJ) against ωB97M-V": {"on_each_member's_sign": {"agree": 3, "disagree": 0}, "on_each_pair's_order": {"agree": 3, "disagree": 0}, "mean_difference": -0.13, "mean_absolute_difference_as_percent_of_the_mean_size": 1.4, "mean_absolute_difference_in_changes_between_members_as_percent_of_their_mean_size": 9.7}, "r²SCAN-D4 against ωB97M-V": {"on_each_member's_sign": {"agree": 3, "disagree": 0}, "on_each_pair's_order": {"agree": 3, "disagree": 0}, "mean_difference": -0.233, "mean_absolute_difference_as_percent_of_the_mean_size": 2.5, "mean_absolute_difference_in_changes_between_members_as_percent_of_their_mean_size": 16.7}, "B2GP-PLYP-D3(BJ) against ωB97M-V": {"on_each_member's_sign": {"agree": 3, "disagree": 0}, "on_each_pair's_order": {"agree": 3, "disagree": 0}, "mean_difference": -0.0433, "mean_absolute_difference_as_percent_of_the_mean_size": 0.6, "mean_absolute_difference_in_changes_between_members_as_percent_of_their_mean_size": 10.4}, "CCSD(T) against ωB97M-V": {"on_each_member's_sign": {"agree": 2, "disagree": 0}, "on_each_pair's_order": {"agree": 1, "disagree": 0}, "mean_difference": 0.145, "mean_absolute_difference_as_percent_of_the_mean_size": 1.5, "mean_absolute_difference_in_changes_between_members_as_percent_of_their_mean_size": 0.9}}}, {"quantity": "the threshold at 0 K of dissociative attachment, with the electron on what remains, in eV", "methods_and_checks": ["A threshold is the least energy that an electron has to bring for the parts at rest, with no barrier or resonance calculated, and a negative one means that the step gives out energy. Single points in PySCF, in a triple-zeta basis with diffuse functions (quadruple zeta for CCSD(T)), on ωB97X-D3(BJ) structures, with a shared spin–orbit shift and, unless the value is vertical, zero-point energy. A member may never have been made. Each ion has the lowest form that any start reached. Other isomers weren't searched for, and may lie lower. Thresholds of attachment aren't checked against measurements."], "members": [{"member": "e⁻ + SnH3(iPr) → SnH3⁻ + iPr (X = H)", "ωB97M-V": 0.7, "PBE0-D3(BJ)": 0.61, "r²SCAN-D4": 0.42, "B2GP-PLYP-D3(BJ)": 0.76, "CCSD(T)": 0.75}, {"member": "e⁻ + SnMe3(iPr) → SnMe3⁻ + iPr (X = Me)", "ωB97M-V": 1.09, "PBE0-D3(BJ)": 1.03, "r²SCAN-D4": 0.8, "B2GP-PLYP-D3(BJ)": 1.08, "CCSD(T)": 1.11}, {"member": "e⁻ + Sn(iPr)(NMe2)3 → Sn(NMe2)3⁻ + iPr (X = NMe2, dimethylamido)", "ωB97M-V": 0.09, "PBE0-D3(BJ)": 0.04, "r²SCAN-D4": -0.25, "B2GP-PLYP-D3(BJ)": 0.11}], "agreement": {"margin": 0.05, "all methods": {"on_each_member's_sign": {"agree": 2, "disagree": 1}, "on_each_pair's_order": {"agree": 3, "disagree": 0}}, "PBE0-D3(BJ) against ωB97M-V": {"on_each_member's_sign": {"agree": 2, "disagree": 0, "too_close_to_tell": 1}, "on_each_pair's_order": {"agree": 3, "disagree": 0}, "mean_difference": -0.0667, "mean_absolute_difference_as_percent_of_the_mean_size": 10.6, "mean_absolute_difference_in_changes_between_members_as_percent_of_their_mean_size": 4.0}, "r²SCAN-D4 against ωB97M-V": {"on_each_member's_sign": {"agree": 2, "disagree": 1}, "on_each_pair's_order": {"agree": 3, "disagree": 0}, "mean_difference": -0.303, "mean_absolute_difference_as_percent_of_the_mean_size": 48.4, "mean_absolute_difference_in_changes_between_members_as_percent_of_their_mean_size": 6.0}, "B2GP-PLYP-D3(BJ) against ωB97M-V": {"on_each_member's_sign": {"agree": 3, "disagree": 0}, "on_each_pair's_order": {"agree": 3, "disagree": 0}, "mean_difference": 0.0233, "mean_absolute_difference_as_percent_of_the_mean_size": 4.8, "mean_absolute_difference_in_changes_between_members_as_percent_of_their_mean_size": 7.0}, "CCSD(T) against ωB97M-V": {"on_each_member's_sign": {"agree": 2, "disagree": 0}, "on_each_pair's_order": {"agree": 1, "disagree": 0}, "mean_difference": 0.035, "mean_absolute_difference_as_percent_of_the_mean_size": 3.9, "mean_absolute_difference_in_changes_between_members_as_percent_of_their_mean_size": 7.7}}}]}